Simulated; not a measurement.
{"formula": "ThFe2Si2", "space_group": "I4/mmm", "property": "plasma frequency and Fermi velocity", "method": {"name": "r²SCAN", "program": "The DFT code and BoltzTraP2 26.3.1", "known_error": "In our tests on 28 metals, its plasma frequencies missed the measured ones by 13% in the median and were mostly too high, most of all in the magnets Fe and FeSn, at 1.7 and 2.6 times the measured."}, "notes": ["BoltzTraP2 interpolated the bands from 538 irreducible k-points. The sums over the Fermi surface are at 300 K, without spin–orbit coupling, averaged over magnetic domains. The plasma frequency is Drude's, unscreened. All electrons are taken to have one mean free path λ, which isn't calculated. Correlations that make electrons heavier are left out.", "These are the figures of the magnetic order that is given, and can change much with that order.", "The remaining notes are on the crystal's structure and ground state.", "r²SCAN can give a metal moments that are too large, or that the real one lacks, and can choose the wrong order."], "caution": "The crystal's structure or ground state is in some doubt; see the notes after the results.", "values": {"plasma_frequency_eV": 2.53, "rms_fermi_velocity_1e5_m_per_s": 2.84, "resistivity_times_mean_free_path_1e-16_ohm_m2": 23.7, "lowest_plasma_frequency_eV": 2.17, "highest_plasma_frequency_eV": 3.13, "resistivity_times_mean_free_path_along_best_axis_1e-16_ohm_m2": 16.6, "resistivity_times_mean_free_path_along_worst_axis_1e-16_ohm_m2": 30.2}, "structure": {"cell": {"a": 4.056, "c": 9.99}, "sites": [["Th", "2a", 0, 0, 0], ["Fe", "4d", 0, 0.5, 0.25], ["Si", "4e", 0, 0, 0.3723]], "relaxed_in": "r²SCAN", "starting_structure": "a calculated one from the Materials Project"}, "ground_state": {"method": "r²SCAN", "program": "dft", "energy_above_hull_meV_per_atom": 0, "magnetic_order": "antiferromagnetic"}, "notes_on_the_results": {"notes": ["The plasma frequency is 2.17 eV in the ab plane and 3.13 along c, with a root mean square of 2.53. On their own k-mesh, these sums have 0.50 states per eV and atom at the Fermi level.", "The resistivity times λ is 30.2 × 10⁻¹⁶ Ω m² in the ab plane and 16.6 along c, with a harmonic mean of 23.7.", "The remaining notes are on the crystal's structure and ground state.", "In its magnetic order, a distortion strains the crystal by up to 1.4%, which is averaged out in the structure that is given."]}, "run_times": {"this_property": ["r²SCAN single point with band energies, 5 runs (10 atoms, 576 k-points, spin-polarised): from 20 s (bands at 84 k-points) to 45 s (bands at 320 k-points) on 16 vCPUs (AMD EPYC), summing to 2.8 min.", "BoltzTraP2, band interpolation and Boltzmann transport, 3 runs (10 atoms): from 5 s (10 bands, 84 irreducible k-points) to 7 s (10 bands, 538 irreducible k-points) on 4 vCPUs (AMD EPYC), summing to 18 s.", "Together these used 46 vCPU-minutes."]}}